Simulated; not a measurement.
{"formula": "Ca2ZnMnO5", "space_group": "Cmc2_1", "property": "magnetic ground state among collinear orders", "method": {"name": "r²SCAN+U (U = 1.7 eV on Mn)", "program": "dft", "known_error": "On oxides and halides with a U in our tests, it told rightly whether a magnet has a net moment or is an antiferromagnet in 158 of 184, missed measured ordered moments by 0.3 μB on average, and gave an order to 10 of 11 that really have none. Its competing phases and elements may have used any of our builds. Put on one zero, their energies agreed within 0.13 meV per atom in nine of ten, but about one magnetic run in fifty ended in another state."}, "notes": ["The moments are spins alone, and a site's is that within a sphere whose radius is about 0.4 of its atom's shortest bond.", "A label such as O2 counts that element's sites, in the structure's order.", "In our tests on oxides, the gap in r²SCAN with a U missed measured ones by 0.5 eV on average, and was about as often too wide as too narrow."], "caution": "Some of these results are doubtful; see the notes after them.", "values": {"magnetic_order": "ferromagnetic", "kind_of_order_is_decided_in_this_method": false, "net_moment_μB_per_formula_unit": 3.0, "magnetisation_T": 0.33, "site_moments_μB": {"Mn": 2.69, "O2": -0.07, "O3": -0.08}, "list_of_orders": [{"order": "spins opposed in none of the Mn–Mn pairs at 3.09 Å, none at 5.41 Å and all at 6.75 Å", "energy_meV_per_magnetic_atom": -0.2}, {"order": "parallel spins", "energy_meV_per_magnetic_atom": 0}, {"order": "spins opposed in none of the Mn–Mn pairs at 3.09 Å, half at 5.41 Å and all at 6.75 Å", "energy_meV_per_magnetic_atom": 0.3}, {"order": "spins opposed in none of the Mn–Mn pairs at 3.09 Å, half at 5.41 Å and none at 6.75 Å", "energy_meV_per_magnetic_atom": 0.4}, {"order": "spins opposed in all of the Mn–Mn pairs at 3.09 Å, half at 5.41 Å and half at 6.75 Å", "energy_meV_per_magnetic_atom": 25}]}, "structure": {"cell": {"a": 3.092, "b": 13.151, "c": 10.286}, "sites": [["Ca", "4a", 0, 0.0853, 0], ["Ca", "4a", 0, 0.1344, 0.3587], ["Zn", "4a", 0, 0.4496, 0.2125], ["Mn", "4a", 0, 0.2263, 0.6311], ["O", "4a", 0, 0.0797, 0.6037], ["O", "4a", 0, 0.2637, 0.0067], ["O", "4a", 0, 0.2905, 0.2472], ["O", "4a", 0, 0.366, 0.6622], ["O", "4a", 0, 0.4978, 0.8813]], "relaxed_in": "r²SCAN+U (U = 1.7 eV on Mn)", "starting_structure": "a calculated one from the Alexandria database"}, "ground_state": {"method": "r²SCAN+U", "program": "dft", "energy_above_hull_meV_per_atom": 85}, "notes_on_the_results": {"notes": ["By their coarse meshes of k-points, the list's energies can be several meV off.", "The magnetic order is undecided, since the lowest states are too close to rank with confidence. One of them has opposed spins and no net moment, and the values are for another.", "No state is clearly lower than this one, of those found from ten collinear starts. The list's distances and energies, per Mn, are from rougher runs with fewer k-points, on the structure relaxed from parallel spins. With the full k-points, and relaxed only where that promised a gain, the best other state lies 0.2 meV per Mn lower. That is so slight that parallel spins are shown by convention. The gap depends on the order: in r²SCAN+U and on the same k-points, another state, with opposed spins and no net moment, has a gap that is 0.06 eV wider. In the rougher runs, an opposed order at +0.8 meV per Mn has a gap in r²SCAN+U that is 0.36 eV wider than parallel spins'. The list leaves out further states, from +0.7 up."]}}